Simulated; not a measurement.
{"formula": "Tm(SeO3)F", "space_group": "P2_1/c", "property": "electronic permittivity and Born charges", "method": {"name": "HSE06 perturbation theory, with the ions held, on the structure from r²SCAN", "program": "our DFT code", "known_error": "In our tests of HSE06 on 19 crystals without moments, the electronic permittivity was typically 2% from the measured one, and at worst 35% too low, but no tested crystal had 4f in the core."}, "notes": ["The indices and the reflectance, at normal incidence, hold well below the gap and above the vibrations, and the polarisability is by Clausius and Mossotti's relation. A single permittivity is a mean over directions, and the single index and the reflectance follow from the mean electronic permittivity. The principal indices are listed lowest first, and the birefringence is their spread.", "Tensors have x along a and y in the plane of a and b, and a Born tensor is that of the atom at its site's listed position, with a row for each direction of the field. An element's sites are numbered in the structure's order.", "The structure's stability wasn't tested in HSE06.", "The remaining notes are on the crystal's structure and ground state.", "Tm is calculated as trivalent, with its 4f electrons held in the core, so their moment and levels are left out. Its PAW file is pslibrary's, regenerated with an added f projector that was set by agreement with VASP.", "Tm's empty 4f level may really lie below the conduction band, and narrow the gap.", "The gap in r²SCAN is usually too narrow, unless a real 4f level lies inside it."], "values": {"electronic_permittivity": 3.27, "refractive_index": 1.81, "principal_refractive_indices": [1.734, 1.806, 1.882], "birefringence": 0.148, "reflectance_below_the_gap": 0.083, "electronic_polarisability_Å3_per_formula_unit": 7.98, "electronic_permittivity_tensor": [[3.53, 0, -0.07], [0, 3.26, 0], [-0.07, 0, 3.02]], "born_charges_e": [{"site": "Tm", "mean": 4.01, "tensor": [[4.41, 0.01, 0.07], [0.05, 3.86, -0.23], [-0.22, 0.23, 3.76]]}, {"site": "Se", "mean": 2.94, "tensor": [[3.46, 0.11, -0.37], [0.28, 2.91, 0.27], [-0.18, 0.32, 2.45]]}, {"site": "O1", "mean": -1.93, "tensor": [[-2.0, 0.15, -0.48], [0.67, -1.91, 0.72], [-0.33, 0.3, -1.88]]}, {"site": "O2", "mean": -1.79, "tensor": [[-2.07, -0.58, -0.28], [-0.67, -2.37, 0.03], [0.12, 0.44, -0.94]]}, {"site": "O3", "mean": -1.8, "tensor": [[-2.8, 0.34, 0.88], [0.18, -1.14, -0.34], [0.34, -0.3, -1.47]]}, {"site": "F", "mean": -1.42, "tensor": [[-1.0, 0.04, 0.18], [0.07, -1.35, 0.26], [0.28, 0.12, -1.92]]}]}, "structure": {"cell": {"a": 6.498, "b": 6.839, "c": 7.062, "beta": 98.35}, "sites": [["Tm", "4e", 0.1368, 0.1415, 0.3249], ["Se", "4e", 0.3534, 0.6193, 0.2902], ["O", "4e", 0.1744, 0.0306, 0.6481], ["O", "4e", 0.1775, 0.6919, 0.7793], ["O", "4e", 0.4814, 0.185, 0.3612], ["F", "4e", 0.162, 0.1194, 0.0258]], "relaxed_in": "r²SCAN", "starting_structure": "a calculated one from the Materials Project"}, "ground_state": {"method": "r²SCAN", "program": "our DFT code", "energy_above_hull_meV_per_atom": 0, "magnetic_order_without_4f_moments": "none"}, "run_times": {"this_property": ["Our DFT code, HSE06 single point (24 atoms, 12 k-points): 77 s on 16 vCPUs (Intel Xeon).", "Our DFT code, HSE06 DFPT permittivity and Born charges with their ground state (24 atoms, 12 k-points): 5.8 min on 16 vCPUs (Intel Xeon).", "Together these used 1.9 vCPU-hours."]}}